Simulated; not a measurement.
{"formula": "BaPbCl4", "space_group": "P4/mmm", "property": "relaxed structure and formation energy", "method": {"name": "r²SCAN+rVV10", "program": "dft"}, "notes": ["A learned potential took the relaxation's first steps, and DFT finished it. No distortion of lower symmetry was looked for, except any that an order of spins or orbitals brings, so the crystal may be unstable against one.", "The values with spin–orbit coupling rest on a further run, with no atom moved. All the others leave it out. In our tests on four compounds of Pb, formation energies lay 0.12 eV per atom below measured enthalpies on average without the coupling, and 0.03 below with it.", "The hull is built from a list of measured and predicted phases of these elements, in the same method. Most of those were relaxed by a learned potential and then loosely by DFT, which in a few left the potential's cell as it was.", "Without spin–orbit coupling, which lowers free atoms of Tl, Pb, Bi and Po, the cohesive energy is too high.", "The formation energy is relative to bcc Ba, fcc Pb and Cl₂ molecules.", "Our list of phases has no other structure of this formula, so none was compared.", "Without spin–orbit coupling, the gap in r²SCAN+rVV10 of a halide of Tl or Pb is typically about 10% too narrow.", "With spin–orbit coupling a gap in r²SCAN+rVV10 is usually too narrow, so it needn't be nearer the real one than the gap without."], "structure": {"cell": {"a": 5.028, "c": 7.146}, "sites": [["Ba", "1a", 0, 0, 0], ["Pb", "1d", 0.5, 0.5, 0.5], ["Cl", "4i", 0, 0.5, 0.2606]], "relaxed_in": "r²SCAN+rVV10", "before_relaxation": {"source": "a calculated one from the Alexandria database", "space_group": "P4/mmm", "cell": {"a": 5.101, "c": 7.249}, "sites": [["Ba", "1a", 0, 0, 0], ["Pb", "1d", 0.5, 0.5, 0.5], ["Cl", "4i", 0, 0.5, 0.2609]]}}, "values": {"formation_energy_eV_per_atom": -2.214, "energy_above_hull_meV_per_atom": 33, "cohesive_energy_eV_per_atom": 3.98, "band_gap_eV": 3.61, "gap_is_direct": false, "least_direct_gap_eV": 4.03, "density_g_per_cm3": 4.47, "volume_Å3_per_atom": 30.11, "magnetic_order": "none", "formation_energy_with_spin_orbit_eV_per_atom": -2.158, "band_gap_with_spin_orbit_eV": 3.17, "least_direct_gap_with_spin_orbit_eV": 3.55, "dimensions_of_bonding": 3, "is_polar": false, "nearest_neighbours_Å": {"Pb–Cl": 3.04, "Ba–Cl": 3.13}, "neighbours": {"Ba": "8 Cl at 3.13 Å [BaCl₈ cube]", "Pb": "8 Cl at 3.04 Å [PbCl₈ cube]", "Cl": "2 Pb at 3.04 Å and 2 Ba at 3.13 Å"}, "lowest_mixture_of_other_formulas": [{"formula": "BaCl2", "space_group": "Pnma", "share_of_atoms": 0.5, "formation_energy_eV_per_atom": -3.03, "structure_is_from": "the Materials Project"}, {"formula": "PbCl2", "space_group": "Pnma", "share_of_atoms": 0.5, "formation_energy_eV_per_atom": -1.464, "structure_is_from": "the Materials Project"}], "energy_above_that_mixture_meV_per_atom": 33}, "notes_on_the_results": {"notes": ["Through its 8 Cl, Ba shares edges with 4 Ba and 8 Pb. Through its 8 Cl, Pb shares edges with 8 Ba and 4 Pb.", "The relaxed crystal is itself among the listed phases, one from Alexandria.", "No moments survive from a start with parallel spins.", "The band gap is indirect, from R to Z. The least direct gap lies at Z."], "on_the_method": {"known_error": "On compounds with a large volume per atom in our tests, it missed measured formation enthalpies by 0.06 eV per atom and volumes by 1.7% on average. Its competing phases and elements may have used any of our builds. Put on one zero, their energies agreed within 0.13 meV per atom in nine of ten, but about one magnetic run in fifty ended in another state."}}, "run_times": {"relaxation_and_ground_state": ["The learned potential PET-MAD, first guess at the structure, which DFT may not use (6 atoms): 11 s on 4 vCPUs (Intel Xeon).", "r²SCAN+rVV10 single point, 2 runs (6 atoms): 3 s (36 k-points) and 7 s (64 k-points, spin-polarised) on 4 vCPUs.", "r²SCAN+rVV10 relaxation, 2 runs (6 atoms): 6 s (64 k-points, 5 steps) and 7 s (216 k-points, 2 steps) on 4 vCPUs.", "r²SCAN+rVV10 single point with band energies, 2 runs (6 atoms, 64 k-points): 4 s (bands at 7 k-points) and 5 s (bands at 41 k-points) on 4 vCPUs (AMD EPYC).", "r²SCAN+rVV10+SOC single point with band energies (6 atoms, 36 k-points, bands at 11 k-points): 6 s on 4 vCPUs (AMD EPYC).", "r²SCAN+rVV10+SOC single point with band energies (6 atoms, 36 k-points, with a search for the band edges over many further k-points): 4 s on 16 vCPUs (Intel Xeon).", "Together these used 4.3 vCPU-minutes."]}}